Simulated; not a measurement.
{"formula": "YAgGe", "space_group": "P-62m", "property": "electric field gradients and quadrupole couplings", "method": {"name": "r²SCAN", "program": "dft", "known_error": "In our tests on 74 crystals, 83 quadrupole couplings of various elements lay typically 10% from the measured ones, and within 25% four times in five, though small ones can be far off."}, "notes": ["The gradients are for atoms at rest. Vzz is the tensor's principal value of largest size. A coupling is the size of eQVzz/h, for the isotope's tabulated quadrupole moment Q (Stone, IAEA, INDC(NDS)-0833, 2021). A site's number counts its element's sites in the structure's order."], "caution": "Some of these results are doubtful; see the notes after them.", "structure": {"cell": {"a": 7.144, "c": 4.206}, "sites": [["Y", "3f", 0.4147, 0, 0], ["Ag", "3g", 0.7493, 0, 0.5], ["Ge", "1a", 0, 0, 0], ["Ge", "2d", "1/3", "2/3", 0.5]], "relaxed_in": "r²SCAN", "starting_structure": "a calculated one from the Materials Project"}, "values": {"sites": {"Y": {"Vzz_1e21_V_per_m2": 3.15, "asymmetry": 0.49}, "Ag": {"Vzz_1e21_V_per_m2": -1.44, "asymmetry": 0.18}, "Ge1": {"Vzz_1e21_V_per_m2": 4.92, "asymmetry": 0.0, "Vzz_axis": "along c", "isotope": "73Ge", "quadrupole_coupling_size_MHz": 23.3, "highest_NQR_line_MHz": 3.89}, "Ge2": {"Vzz_1e21_V_per_m2": -7.32, "asymmetry": 0.0, "Vzz_axis": "along c", "isotope": "73Ge", "quadrupole_coupling_size_MHz": 34.7, "highest_NQR_line_MHz": 5.78}}}, "ground_state": {"method": "r²SCAN", "program": "dft", "energy_above_hull_meV_per_atom": 0, "magnetic_order": "none"}, "notes_on_the_results": {"notes": ["By Löwdin's projections, Ge1's p orbital along the axis of Vzz holds 1.16 electrons, and the two across it 1.18 each on average; Ge2's p orbital along the axis of Vzz holds 1.19 electrons, and the two across it 1.15 each on average. These counts move charge from anions to cations, so they compare only between sites with like neighbours, and to about 0.03 electron. In our tests an imbalance of under 0.2 electron followed the gradient poorly.", "At Y and Ag, a coarser mesh of k-points may change the gradient by up to a quarter, or by 0.04 × 10²¹ V/m² where it is small.", "The remaining notes are on the crystal's structure and ground state.", "Learned potentials relaxed some other structures of this formula and put them higher, and DFT didn't calculate them, so one may still be lower."]}, "run_times": {"this_property": ["r²SCAN single point with electric field gradients (9 atoms, 2,880 k-points): 20 s on 16 vCPUs (AMD EPYC).", "r²SCAN single point with electric field gradients (9 atoms, 1,215 k-points): 40 s on 4 vCPUs (AMD EPYC).", "r²SCAN single point (9 atoms, 588 k-points): 33 s on 4 vCPUs (AMD EPYC).", "Together these used 10 vCPU-minutes."]}}